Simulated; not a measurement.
{"formula": "LiZn(CO3)(OH)", "space_group": "Pmn2_1", "property": "point defect", "of": {"defect": "Mg on Li's site"}, "method": {"name": "r²SCAN supercell at one k-point, searched from several starting structures in PBEsol, corrected for its size, and set against HSE06's band edges", "program": "VASP 6.6.1, with our DFT code for the band edges and the permittivity, and pydefect 0.10.1 for the correction"}, "notes": ["Charges from +1 to −1 were calculated, in a supercell of 96 atoms whose images lie 10.6 Å apart. There, at one mean-value k-point, away from Γ, VASP relaxed eleven defect structures with PBEsol, and then, with r²SCAN, the best at each charge that the defect held. A relaxation stops, often at its first step in the second functional, once it is predicted to gain under 4 meV more in the first or 8 meV in the second, and that gain is counted. One that runs out of steps may have up to 50 meV left. The size correction (after Kumagai and Oba) uses a static permittivity of 4.6 to 7.7 by axis.", "The remaining notes are on the crystal's structure and ground state.", "The gap in r²SCAN is typically 20 to 30% too narrow, by our tests."], "caution": "Some of these results are doubtful; see the notes after them.", "structure": {"cell": {"a": 3.305, "b": 5.292, "c": 9.531}, "sites": [["Li", "2a", 0, 0.1668, 0], ["Zn", "2a", 0, 0.4295, 0.338], ["H", "2a", 0, 0.6283, 0.029], ["C", "2a", 0, 0.9413, 0.2715], ["O", "2a", 0, 0.1485, 0.1996], ["O", "2a", 0, 0.5258, 0.9436], ["O", "2a", 0, 0.728, 0.2079], ["O", "2a", 0, 0.9549, 0.4061]], "relaxed_in": "r²SCAN", "starting_structure": "a calculated one from the Open Quantum Materials Database"}, "values": {"host_band_gap_eV": 5.92, "stable_charges": [1, 0], "further_charges_may_be_stable": true, "transition_levels": [{"charges": "+1/0", "above_valence_band_eV": null, "below_conduction_band_eV": null}], "formation_energy_with_fermi_level_at_valence_band_top_eV": {"+1": -1.75, "0": null, "-1": 8.81}, "formation_energy_with_fermi_level_in_mid_gap_eV": 1.21, "growth_for_these_energies": {"favours_the_defect": "most", "chemical_potentials_from_elements_at_0_K_eV": {"Mg": -4.63, "Li": -2.86}, "in_equilibrium_with": ["H₂ gas at 1000 K and 1 bar", "solid ZnO from the Materials Project", "solid MgCO₃ from the Materials Project"]}, "unpaired_electrons": {"+1": 0, "0": 1}}, "ground_state": {"method": "r²SCAN", "program": "our DFT code", "energy_above_hull_meV_per_atom": 0, "magnetic_order": "none"}, "notes_on_the_results": {"notes": ["Aligned by the mean electrostatic potential, HSE06's valence-band top lies 0.94 eV below r²SCAN's, and its conduction-band bottom 0.46 eV above r²SCAN's, whose gap is 4.52 eV with the supercell's settings. Unless it is said below, a deep level stays put while those edges move, so its depth changes by that edge's shift.", "It isn't known whether the defect can turn negative.", "At a charge of +1, it has 4 O at 1.92 to 1.98 Å, where Li had 4 O at 1.90 to 1.99 Å. At a charge of 0 the defect has the localised electron. 37% of its orbital is on one C, with 54% in all on three O nearby. The C's 3 bonds to O, of 1.28 to 1.32 Å, lengthen by between 0.07 and 0.10 Å. The C moves 0.33 Å out of the plane of those three.", "At a charge of −1 it or the atoms near it can rearrange, but the best such structure that was found misses being stable by 0.43 eV where it comes nearest: it has 4 O at 1.98 to 2.14 Å, where Li had 4 O at 1.90 to 1.99 Å, and lies 0.4 Å off the site, and one O atom has moved 1.3 Å off its site.", "The following capture's numbers are only for information, and aren't settled, since the energy of one of its two charges isn't. At a charge of 0 the defect can capture a hole from the valence-band top, which frees 4.21 eV. The atoms then move, by 2.7 amu^½ Å in mass-weighted distance, and give 2.55 eV to phonons, so the emission peaks at 1.66 eV. Of that relaxation, 0.42 eV is the correction for the cell's size, mostly for the ions' polarisation beyond it. The motion and its forces are only those within the cell. By the forces that set off that motion, the phonons' mean energy is 105 meV, and so the Huang–Rhys factor is 24. That makes the band 1.22 eV wide at half its height in the cold, and 1.24 eV at 300 K. The two states' parabolas cross 0.27 eV up, which is the classical barrier to capture without light. Any error in HSE06's gap passes into these energies.", "At a charge of −1 the extra electrons spread widely from each of the search's usual starting structures that settled in PBEsol, whose conduction band lies too low. So four distorted starting structures were relaxed again at a k-point where that band lies 0.72 eV higher. The lowest structure that kept those electrons localised was relaxed in r²SCAN at the usual k-point, and kept them there too.", "At a charge of 0 the electron is loosely trapped. In our tests such ones came out up to 1.1 eV deeper than in HSE06, so that charge's energy and levels aren't settled.", "These numbers aren't settled, and are only for information. With the Fermi level at the valence-band top, the formation energy came out at 2.46 eV at a charge of 0. A localised carrier's energy is from an orbital of the distorted cell without it, and moves with its band edge from r²SCAN to HSE06. Counted from the valence-band top, the runs put the level (+1/0) at 4.21 eV.", "H₂ and O₂ are taken as no richer than at 1000 K and 1 bar, and all else is at 0 K. With the Fermi level less than 1.75 eV above the valence-band top its energy is below zero, so it would form until it had pushed the Fermi level back.", "Only the nearest neighbours are listed, so longer bonds may be left out. HSE06 often makes so wide a gap too narrow, by a few tenths of an eV or, in the widest, by over 2 eV, so levels may lie further from one edge or both than is given, and one just inside the true gap may be missed. The edges' error also passes into the formation energies of charged states, and of those with a shallow or localised carrier."], "on_the_method": {"known_error": "Twenty donors' levels were 0.15 eV from measured ones on average, but the seven deeper than 0.1 eV were 0.4 off and the worst 1.4; formation energies were 0.5 eV off for Schottky and Frenkel pairs, nearly all in halides, and a like calculation of neutral oxygen vacancies was 0.8 eV off."}}, "run_times": {"this_property": ["Our DFT code, r²SCAN single point (16 atoms, 60 k-points): 9 s on 4 vCPUs (Intel Xeon).", "Our DFT code, HSE06 single point with band energies (16 atoms, 30 k-points, bands at 3 k-points): 36 s on 16 vCPUs (AMD EPYC).", "Our DFT code, r²SCAN single point with band energies (16 atoms, 150 k-points, bands at 4 k-points): 14 s on 4 vCPUs (Intel Xeon).", "Our DFT code, r²SCAN DFPT Γ-point phonons, permittivity and Born charges with their ground state (16 atoms, 60 k-points, further k-points of its own for the field's response): 35 s on 16 vCPUs (AMD EPYC).", "pydefect, finite-size charge corrections, 18 runs: 2 to 4 s each on 4 vCPUs, summing to 46 s.", "Its runs, timed or not, include those on the perfect crystal, and any on an element, but not those behind its hull of competing phases."]}}